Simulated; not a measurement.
{"material": "amorphous Hf₉₂Ta₈ oxide", "family": "amorphous high-κ oxides", "design": {"base": "Hf", "second": "Ta", "second_percent": 8, "third": null, "third_percent": 0, "fourth": null, "fourth_percent": 0, "nitrogen": 0}, "nominal_atomic_percent": {"Hf": 30.26, "O": 67.11, "Ta": 2.63}, "method": "One cell of this glass, which learned potentials quenched from the melt and DFT then relaxed. One cell's values scatter about the glass's. Springs kept the hot anions from pairing. So fast a quench leaves more disorder than a real glass has, and the composition may really crystallise or unmix. VASP then calculated the cells in r²SCAN+rVV10 at one k-point, without spin. A cell counts as relaxed if no force is over 0.15 eV/Å. A learned potential proposes how the ions follow a strain or a field, and directions in which it slides are pinned. That can leave one cell's modulus a fifth too high. The moduli are Voigt's averages, an upper bound. Neighbours are counted within 1.32 times the cation's usual distance to its three nearest anions, and their means are over the cations. The mean bond length averages each kind of bond's median. The formation energy is from the elements' crystals and molecules, whose runs had their own cutoff and k-meshes, with no correction. The electrons' responses are plain r²SCAN's. The spectrum is of independent electrons on a finer mesh, with the empty bands raised by HSE06's shift. Tauc's line is fitted where α is 30,000 to 200,000 per cm, and no gap is given where it ends well below the cells' lowest transitions. The index is at 633 nm, from ε∞ in a finite field, with that spectrum's dispersion.", "check_against_measurements": {"summary": "Against measurements on dense films and bulk glasses of oxides and oxynitrides, this method's mean error, and its root-mean-square error in a change, were: density 1% low and 5% (45 cases); Young's modulus 18% low and 21% (29 cases); index 1% high and 3% (34 cases); dielectric constant κ 3% low and 37% (76 cases); Tauc gap 13% low and 23% (31 cases, and 1 with no value). Over amorphous materials of all sorts, they were 1% high and 2% for 50 bond lengths, and 1% high and 13% for 53 coordination numbers. No formation energy or thermal conductivity was compared.", "properties": {"density": {"bar": "met", "least_change_taken_as_resolved": "12%"}, "Young's modulus": {"bar": "missed, with an error in a change of 21% (23% among films), against a bar of 11% and 64% for predicting no change", "least_change_taken_as_resolved": "26%"}, "refractive index": {"bar": "missed, with an error in a change of 4.1% among films, against a bar of 3.5% and 19% for predicting no change", "least_change_taken_as_resolved": "7%"}, "dielectric constant κ": {"bar": "missed, with an error in a change of 37% (45% among films), against a bar of 15% and 90% for predicting no change", "least_change_taken_as_resolved": "57%"}, "Tauc gap": {"bar": "missed, with an error in a change of 23%, against a bar of 9% and 39% for predicting no change", "least_change_taken_as_resolved": "26%"}, "mean bond length": {"bar": "missed, with an error in a change of 2.7% among films, against a bar of 2% and 22% for predicting no change", "least_change_taken_as_resolved": "4%"}, "mean coordination number": {"bar": "missed, with an error in a change of 13% (15% among films), against a bar of 10% and 69% for predicting no change", "least_change_taken_as_resolved": "17%"}}}, "atoms_in_the_cell": {"Hf": 31, "O": 67, "Ta": 2}, "density_g_per_cm3": 9.256, "youngs_modulus_gpa": 125.637, "mean_coordination": 6.364, "mean_bond_length_angstrom": 2.089, "formation_energy_ev_per_atom": -3.662, "static_dielectric_constant": 20.763, "refractive_index": 2.094, "tauc_gap_ev": 5.274, "bulk_modulus_gpa": 97.985, "shear_modulus_gpa": 48.837, "electronic_dielectric_constant": 4.253, "hse06_gap_between_levels_at_gamma_ev": 5.106, "failures": [], "structure_from_the_learned_potential": {"cubic_cell_side_angstrom": 10.789, "positions_angstrom": {"Hf": [[3.989, 10.358, 8.503], [1.534, 0.184, 1.132], [0.633, 8.77, 6.495], [6.878, 6.614, 3.12], [3.651, 3.491, 1.062], [9.37, 2.537, 9.574], [8.579, 5.408, 0.422], [2.352, 4.903, 3.533], [9.043, 0.138, 2.969], [4.107, 8.991, 2.84], [7.656, 10.221, 8.721], [1.04, 8.313, 3.4], [4.028, 6.916, 5.505], [6.494, 5.963, 8.394], [2.738, 6.669, 8.417], [9.684, 3.499, 4.283], [7.177, 3.186, 2.061], [0.634, 10.762, 9.074], [4.654, 1.818, 4.265], [6.135, 2.387, 9.679], [10.176, 7.135, 8.916], [6.496, 9.851, 5.53], [9.105, 1.517, 6.67], [0.376, 3.001, 1.323], [9.336, 8.589, 0.797], [0.931, 4.183, 6.885], [4.001, 3.265, 7.779], [6.592, 4.253, 5.557], [1.897, 6.276, 0.727], [9.06, 6.621, 5.533], [6.257, 0.138, 1.413]], "O": [[7.667, 3.407, 10.593], [3.683, 3.344, 3.202], [2.755, 1.227, 4.54], [6.413, 2.927, 3.865], [7.313, 10.388, 3.83], [2.616, 5.256, 5.452], [4.852, 0.177, 2.936], [5.564, 2.231, 1.086], [3.696, 6.144, 10.235], [10.066, 4.083, 10.745], [1.365, 7.046, 9.767], [8.091, 10.536, 6.703], [4.351, 3.41, 9.933], [1.097, 9.968, 4.952], [0.475, 8.882, 8.497], [0.159, 9.808, 0.124], [8.277, 3.2, 5.906], [10.153, 6.77, 0.187], [1.01, 6.426, 2.558], [2.43, 10.543, 7.286], [0.003, 0.223, 6.984], [5.882, 9.639, 7.801], [6.539, 0.411, 10.147], [0.325, 2.472, 5.598], [5.02, 8.6, 4.777], [7.772, 7.765, 4.546], [7.696, 1.939, 8.308], [10.176, 9.198, 2.615], [9.485, 7.874, 7.055], [8.642, 8.684, 9.606], [7.851, 9.72, 1.37], [10.783, 1.096, 2.149], [2.61, 4.678, 8.095], [2.502, 0.036, 9.98], [8.359, 7.013, 1.773], [9.421, 0.492, 9.063], [10.407, 4.964, 5.464], [9.198, 3.623, 2.266], [8.091, 5.104, 4.176], [5.449, 7.598, 2.084], [6.006, 4.066, 8.132], [8.434, 5.846, 9.232], [5.347, 0.579, 5.659], [6.235, 7.045, 10.104], [4.823, 3.253, 5.92], [10.242, 3.074, 7.904], [6.799, 5.086, 1.607], [4.714, 1.446, 8.397], [7.96, 1.351, 1.769], [0.775, 3.713, 3.243], [0.313, 1.721, 10.394], [1.783, 4.249, 0.51], [2.918, 7.589, 3.912], [3.856, 8.46, 9.253], [2.454, 7.803, 6.707], [9.239, 1.381, 4.521], [5.485, 5.781, 4.575], [2.243, 9.855, 2.589], [4.732, 6.498, 7.411], [3.457, 5.385, 1.908], [2.27, 2.388, 7.109], [2.377, 1.976, 1.33], [7.454, 5.877, 6.654], [0.5, 5.984, 7.7], [0.051, 7.572, 4.948], [3.012, 7.916, 1.238], [4.865, 9.608, 0.731]], "Ta": [[1.57, 0.972, 5.885], [4.651, 7.724, 0.092]]}}, "structure_relaxed_by_dft": {"cubic_cell_side_angstrom": 10.772, "positions_angstrom": {"Hf": [[3.991, 10.334, 8.505], [1.545, 0.18, 1.134], [0.626, 8.759, 6.492], [6.865, 6.593, 3.131], [3.649, 3.51, 1.053], [9.359, 2.532, 9.554], [8.571, 5.386, 0.442], [2.342, 4.914, 3.522], [9.032, 0.146, 2.941], [4.1, 8.978, 2.844], [7.654, 10.204, 8.697], [1.038, 8.301, 3.405], [4.023, 6.913, 5.503], [6.499, 5.93, 8.391], [2.759, 6.666, 8.405], [9.661, 3.503, 4.261], [7.15, 3.174, 2.045], [0.64, 10.745, 9.065], [4.644, 1.823, 4.262], [6.128, 2.375, 9.648], [10.16, 7.119, 8.905], [6.495, 9.834, 5.524], [9.108, 1.525, 6.643], [0.385, 2.997, 1.313], [9.32, 8.566, 0.803], [0.935, 4.189, 6.857], [3.984, 3.264, 7.77], [6.574, 4.239, 5.57], [1.854, 6.281, 0.718], [9.046, 6.612, 5.531], [6.24, 0.142, 1.405]], "O": [[7.647, 3.415, 10.574], [3.687, 3.359, 3.182], [2.744, 1.241, 4.514], [6.411, 2.922, 3.864], [7.298, 10.401, 3.82], [2.591, 5.235, 5.456], [4.842, 0.184, 2.93], [5.55, 2.221, 1.071], [3.668, 6.12, 10.225], [10.065, 4.07, 10.711], [1.365, 7.056, 9.729], [8.087, 10.532, 6.686], [4.365, 3.433, 9.901], [1.099, 9.948, 4.94], [0.468, 8.873, 8.483], [0.168, 9.788, 0.133], [8.266, 3.206, 5.905], [10.161, 6.744, 0.206], [0.985, 6.416, 2.56], [2.438, 10.523, 7.278], [0.01, 0.219, 6.968], [5.89, 9.603, 7.774], [6.506, 0.388, 10.115], [0.308, 2.465, 5.59], [4.997, 8.593, 4.778], [7.745, 7.765, 4.551], [7.69, 1.925, 8.304], [10.165, 9.182, 2.61], [9.456, 7.869, 7.054], [8.629, 8.663, 9.6], [7.848, 9.713, 1.377], [10.771, 1.097, 2.142], [2.593, 4.674, 8.086], [2.514, 0.03, 9.972], [8.343, 7.0, 1.779], [9.411, 0.482, 9.051], [10.387, 4.96, 5.442], [9.172, 3.651, 2.243], [8.078, 5.107, 4.18], [5.428, 7.571, 2.094], [6.015, 4.035, 8.073], [8.434, 5.824, 9.224], [5.323, 0.57, 5.653], [6.225, 6.978, 10.119], [4.797, 3.245, 5.9], [10.229, 3.066, 7.886], [6.778, 5.077, 1.618], [4.696, 1.444, 8.384], [7.956, 1.354, 1.728], [0.775, 3.705, 3.236], [0.318, 1.708, 10.377], [1.78, 4.253, 0.513], [2.914, 7.54, 3.894], [3.878, 8.435, 9.251], [2.458, 7.795, 6.697], [9.217, 1.397, 4.494], [5.473, 5.769, 4.579], [2.248, 9.838, 2.602], [4.732, 6.469, 7.404], [3.444, 5.4, 1.89], [2.263, 2.384, 7.098], [2.38, 1.98, 1.313], [7.442, 5.878, 6.649], [0.478, 5.977, 7.667], [0.041, 7.566, 4.947], [2.981, 7.906, 1.234], [4.858, 9.574, 0.75]], "Ta": [[1.573, 0.974, 5.877], [4.642, 7.674, 0.123]]}}, "run_times": ["melt and quench on the learned potential PET-MAD-S 1.6 (with VASP's single points, to correct its pressure), 6 runs (100 to 101 atoms): 3,128 to 9,384 s each on 4 vCPUs (AMD EPYC, Intel Xeon).", "r²SCAN+rVV10 relaxation in VASP, 6 runs (100 to 101 atoms): 362 to 1,089 s each on 16 vCPUs (AMD EPYC).", "r²SCAN response to a field in VASP, 4 runs (100 to 101 atoms): 879 to 1,934 s each on 16 vCPUs (AMD EPYC, Intel Xeon).", "r²SCAN+rVV10 force constants in VASP, 4 runs (100 to 101 atoms): 587 to 951 s each on 16 vCPUs (AMD EPYC, Intel Xeon).", "r²SCAN+rVV10 elastic constants in VASP, 6 runs (100 to 101 atoms): 887 to 1,395 s each on 16 vCPUs (AMD EPYC, Intel Xeon).", "HSE06 levels in VASP, 4 runs (100 to 101 atoms): 216 to 419 s each on 16 vCPUs (AMD EPYC, Intel Xeon).", "r²SCAN optical spectrum in VASP, 4 runs (100 to 101 atoms): 643 to 1,176 s each on 16 vCPUs (AMD EPYC, Intel Xeon)."]}